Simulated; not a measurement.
{"formula": "KMnClF2", "space_group": "P4/mmm", "property": "band gap", "method": {"name": "HSE06, without phonons or spin–orbit coupling", "program": "dft"}, "notes": ["Whether the gap is direct is judged in the zone of the magnetic cell, which is twice as large as the crystal's primitive cell and folds its bands.", "Excitations within a partly filled d shell can absorb light far below this gap.", "The remaining notes are on the crystal's structure and ground state.", "r²SCAN+U can choose the wrong magnetic order, or give one to a crystal that really has none."], "values": {"band_gap_eV": 5.37, "gap_type": "indirect", "least_direct_gap_eV": 5.47, "sizes_of_the_largest_moments_within_atomic_spheres_μB": {"Mn": 4.24}}, "structure": {"cell": {"a": 4.244, "c": 5.086}, "sites": [["K", "1a", 0, 0, 0], ["Mn", "1d", 0.5, 0.5, 0.5], ["Cl", "1c", 0.5, 0.5, 0], ["F", "2e", 0, 0.5, 0.5]], "relaxed_in": "r²SCAN+U (U = 1.7 eV on Mn)", "starting_structure": "a calculated one from the Alexandria database"}, "ground_state": {"method": "r²SCAN+U", "program": "dft", "energy_above_hull_meV_per_atom": 65, "band_gap_eV": 4.38, "magnetic_order": "antiferromagnetic"}, "notes_on_the_results": {"on_the_method": {"known_error": "We have no test on such salts of divalent manganese, and in our tests on ten ionic halides without moments, to which it gave 4 to 6 eV, HSE06 was 1.1 to 2.6 eV narrower than the measured band gap."}}, "run_times": {"this_property": ["HSE06 single point with band energies (10 atoms, 3×3×3 k-mesh, bands at 5 k-points, spin-polarised): 18 s on 16 vCPUs (Intel Xeon)."]}}